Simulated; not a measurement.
{"formula": "CuIn5Se8", "space_group": "C2", "property": "refractive index and optical absorption", "method": {"name": "r²SCAN+rVV10 by independent particles, moved to HSE06's gap, without excitons, local fields, phonons or spin–orbit coupling", "program": "dft", "known_error": "In our tests on 54 crystals with direct gaps over 1.2 eV, it missed the refractive index measured below the gap by 3% on average, while Abbe numbers were about a quarter too high, and absorption near the edge was often only half the measured."}, "notes": ["The onsets share the error of HSE06's gap. In our tests on 80 compounds of Cu or Ag, HSE06 missed the measured gap by 0.35 eV on average, and was usually too narrow.", "The remaining notes are on the crystal's structure and ground state.", "r²SCAN+rVV10 puts Cu's and Ag's filled d levels too high, so such a compound's gap is typically 0.6 to 1.1 eV too narrow, and can close."], "caution": "Some of these results are doubtful; see the notes after them.", "structure": {"cell": {"a": 8.155, "b": 11.553, "c": 8.146, "beta": 90.07}, "sites": [["Cu", "2a", 0, 0, 0], ["In", "2a", 0, 0.4875, 0], ["In", "2b", 0, 0.0085, 0.5], ["In", "2b", 0, 0.4973, 0.5], ["In", "4c", 0.239, 0.2478, 0.2379], ["Se", "4c", 0.0221, 0.6352, 0.2479], ["Se", "4c", 0.0255, 0.1273, 0.7659], ["Se", "4c", 0.2325, 0.8712, 0.0234], ["Se", "4c", 0.2473, 0.8607, 0.4779]], "relaxed_in": "r²SCAN+rVV10", "starting_structure": "a guess, made by putting other elements into another crystal's structure, and relaxing or resizing it with learned potentials"}, "values": {"refractive_index_at_long_wavelengths": 2.75, "electronic_permittivity": 7.56, "refractive_index_at_589_nm": 3.06, "refractive_index_at_589_nm_by_polarisation": {"along b": 3.02, "nearly perpendicular to the bc plane": 3.03, "at 9° from c": 3.13}, "birefringence_at_long_wavelengths": 0.071, "birefringence_at_589_nm": 0.109, "abbe_number": null, "onset_of_direct_absorption_at_1_per_μm_eV": 1.13, "onset_above_band_gap_eV": 0.09, "onset_of_direct_absorption_at_10_per_μm_eV": 2.39, "direct_absorption_at_589_nm_per_μm": 4.0, "efficiency_of_an_ideal_solar_cell_0.5_μm_thick_by_direct_absorption_percent": 28.8}, "ground_state": {"method": "r²SCAN+rVV10", "program": "dft", "energy_above_hull_meV_per_atom": 0, "magnetic_order": "none"}, "notes_on_the_results": {"notes": ["Every transition is moved up by 0.65 eV, which makes the least direct gap 1.04 eV, as in HSE06. That is also its band gap.", "The transition across r²SCAN+rVV10's least direct gap, at Γ, is weak: its Kane energy 2|p|²/m is 0.92 eV, as a mean over polarisations. The first transition at that point whose mean Kane energy is 1 eV or more lies 1.44 eV higher.", "Some polarisation reaches 1 per μm at 1.06 eV, and at 1.23 eV all of them do, a spread of 0.17 eV. The first polarisation lies at 22° from a and the last along b, 90° apart.", "Up to 8 eV, the mean ε₂, smoothed by 0.1 eV, has a peak of 9.9 at 6.0 eV.", "Light of 589 nm lies above the direct gap, so the index there is the real part of a complex one, which we haven't tested and which can change fast with the wavelength. The mean index rises by 0.3040 from 656 to 486 nm, for an Abbe number of 6.8, which doesn't count, since the crystal absorbs at or near those wavelengths.", "Sunlight (AM1.5G) offers 46.1 mA/cm² above the band gap of 1.04 eV, of which a film 500 nm thick on a mirror, with no reflection at its front, absorbs 41.8. With only the radiative loss of a perfect absorber with that gap, a film's efficiency would be 28.8%. That is as uncertain as the absorption near the edge.", "The shift exceeds the gap that it corrects, so the strength of the absorption near the edge is uncertain."]}, "run_times": {"this_property": ["HSE06 single point with band energies (14 atoms, 45 k-points, bands at 5 k-points): 55 s on 16 vCPUs (AMD EPYC).", "r²SCAN+rVV10 single point with independent-particle optics (14 atoms, 90 k-points, 175 bands, k·p interpolation between the k-points): 34 s on 16 vCPUs (AMD EPYC).", "r²SCAN+rVV10 single point with independent-particle optics (14 atoms, 90 k-points, 1 k-point for the optics, 19 empty bands): 24 s on 16 vCPUs (AMD EPYC).", "Together these used 30 vCPU-minutes."]}}